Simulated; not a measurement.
{"formula": "MgCoAs2O7", "space_group": "P2_1/c", "property": "refractive index and optical absorption", "method": {"name": "r²SCAN+U by independent particles, moved to HSE06's gap, without excitons, local fields, phonons or spin–orbit coupling", "program": "dft", "known_error": "We have no test on magnets, and in our tests on 54 other crystals with direct gaps over 1.2 eV, it missed the refractive index measured below the gap by 3% on average."}, "notes": ["In a magnet one shift for all transitions is crude, and those within an ion's own shell, which colour many such crystals, are missing.", "The onsets share the error of HSE06's gap. In our tests on 44 magnetic insulators of 3d metals, HSE06 missed the measured gap, mostly an edge of absorption, by 0.7 eV on average, and was usually too wide.", "The remaining notes are on the crystal's structure and ground state.", "In our tests on oxides, the gap in r²SCAN with a U missed measured ones by 0.5 eV on average, and was about as often too wide as too narrow.", "r²SCAN+U can choose the wrong magnetic order, or give one to a crystal that really has none."], "values": {"refractive_index_at_long_wavelengths": 1.77, "electronic_permittivity": 3.14, "refractive_index_at_589_nm": 1.8, "refractive_index_at_589_nm_by_polarisation": {"at 50° from c": 1.77, "at 25° from a": 1.81, "along b": 1.81}, "birefringence_at_long_wavelengths": 0.046, "birefringence_at_589_nm": 0.048, "abbe_number": 42, "onset_of_direct_absorption_at_1_per_μm_eV": 4.54, "onset_above_band_gap_eV": 0.52, "onset_of_direct_absorption_at_10_per_μm_eV": 5.7, "direct_absorption_at_589_nm_per_μm": 0, "efficiency_of_an_ideal_solar_cell_0.5_μm_thick_by_direct_absorption_percent": 0.0}, "structure": {"cell": {"a": 7.207, "b": 8.527, "c": 9.574, "beta": 114.76}, "sites": [["Mg", "4e", 0.2319, 0.0691, 0.1132], ["Co", "4e", 0.3061, 0.0572, 0.6719], ["As", "4e", 0.0457, 0.7361, 0.7318], ["As", "4e", 0.4776, 0.7291, 0.0366], ["O", "4e", 0.0169, 0.592, 0.6059], ["O", "4e", 0.0986, 0.5925, 0.177], ["O", "4e", 0.1471, 0.2446, 0.7139], ["O", "4e", 0.2427, 0.6667, 0.9009], ["O", "4e", 0.364, 0.2414, 0.5508], ["O", "4e", 0.4504, 0.5996, 0.612], ["O", "4e", 0.4765, 0.0797, 0.3394]], "relaxed_in": "r²SCAN+U (U = 2.3 eV on Co)", "starting_structure": "a calculated one from the Alexandria database"}, "ground_state": {"method": "r²SCAN+U", "program": "dft", "energy_above_hull_meV_per_atom": 4, "magnetic_order": "antiferromagnetic"}, "notes_on_the_results": {"notes": ["Every transition is moved up by 0.91 eV, which makes the least direct gap 4.04 eV, as in HSE06. The band gap in HSE06 is 4.01 eV, and without phonons nothing is absorbed between the two.", "The transition across r²SCAN+U's least direct gap, at Γ, is weak: its Kane energy 2|p|²/m is 0.08 eV, as a mean over polarisations. The first transition at that point whose mean Kane energy is 1 eV or more lies 1.37 eV higher.", "Direct absorption that is under 1 per μm, but can still matter in a thick piece, begins at the least direct gap of 4.04 eV.", "Some polarisation reaches 1 per μm at 4.43 eV, and at 4.65 eV all of them do, a spread of 0.22 eV. The first polarisation lies nearly perpendicular to the bc plane and the last along b, 90° apart. In between, the strongest absorption falls back to 1.8 per μm, at 4.64 eV."]}, "run_times": {"this_property": ["HSE06 single point with band energies (44 atoms, 12 k-points, bands at 7 k-points, spin-polarised): 1.7 min on 32 vCPUs (AMD EPYC).", "r²SCAN+U single point with independent-particle optics (44 atoms, 72 k-points, 36-point k-mesh for the optics, 338 bands, k·p interpolation between the k-points, spin-polarised): 2.7 min on 16 vCPUs (AMD EPYC).", "r²SCAN+U single point with independent-particle optics (44 atoms, 72 k-points, 1 k-point for the optics, 86 empty bands, spin-polarised): 6.6 min on 16 vCPUs (Intel Xeon).", "Together these used 3.4 vCPU-hours."]}}